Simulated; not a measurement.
{"material": "amorphous B₀.₈Zn₀.₂O₁.₄ on GaN", "family": "amorphous insulators on GaN and silicon carbide", "design": {"channel": "GaN", "host": "B", "guest": "Zn", "share": 0.2, "nitrogen": 0}, "what": "one cell of amorphous B₀.₈Zn₀.₂O₁.₄", "formula": "Zn11B44O77", "method": "Quenched from the melt with the learned potential PET-MAD, which also gave the vibrations, and relaxed with its cell in r²SCAN (our DFT code). The gap with vibrations is from one snapshot, so its difference from the gap at rest is noisy. A gap is at Γ. It passes over one filled level for every 20 anions, and up to as many empty ones that are spread over fewer than ten atoms. The optical permittivity is from r²SCAN in VASP.", "check_against_measurements": {"summary": "Barriers for holes were compared with 18 photoemission values from three groups, mostly of simple oxides on GaN. A change of insulator within one group's values was 0.63 eV off, against 1.03 eV for predicting no change, but among the metal oxides alone it was hardly better than predicting no change. Barriers for electrons failed the same check (1.6 eV off, no better than no change), and oxynitrides, the interface's own dipole and the other properties are unchecked.", "properties": {"barrier for holes": {"bar": "missed, with an error in a change of 0.63 eV, where 0.5 was allowed and predicting no change gives 1.03", "least_change_taken_as_resolved": "0.65 eV"}}, "failed": {"barrier for electrons": "an error in a change of 1.63 eV, against a bar of 0.50 and 1.60 for predicting no change"}}, "known_limit": "Against 12 measured cases on GaN and SiC, ten of this method's conduction edges were within about 0.8 eV, as often high as low. MgO's was about 3 eV too low, and that of an oxide of Al and Ti 1.5 eV too high. So a change in the barrier for electrons between insulators was no better than predicting none.", "caveats": ["By our own rule, a cell is partly crystallised if its cations' strongest Bragg peak is over half a perfect crystal's. Glassy ones have 0.15 to 0.4 of it, and some lie between.", "The hybrid's gaps of these glasses can miss those of real films by about 2 eV either way. Silica's is 9.9 eV against a measured 8.9 (Afanas'ev and Stesmans, 2000), and MgO's barriers on GaN are 2.3 eV for holes and 0.1 for electrons, against a measured 1.2 and 2.8 (Supardan and colleagues, 2019)."], "quench_ps": 14.4, "partly_crystallised": false, "density_g_cm3": 2.166, "optical_permittivity_zz": 2.154, "gap_ev": {"r2scan": 4.429, "hse06": 5.669, "dielectric_dependent_pbe0": 8.66, "dielectric_dependent_pbe0_with_vibrations": 8.286}, "cations": {"B": {"anions_around": 3.045, "median_bond_angstrom": 1.37}, "Zn": {"anions_around": 4.273, "median_bond_angstrom": 2.002}}, "largest_force_left_ev_angstrom": 0.031, "structure_from_learned_potential": {"lattice_angstrom": [[12.19, 0.0, 0.0], [0.0, 12.19, 0.0], [0.0, 0.0, 12.19]], "sites_fractional": [["B", 0.705, 0.0097, 0.7118], ["O", 0.1417, 0.5416, 0.4411], ["B", 0.6009, 0.3457, 0.3011], ["O", 0.0977, 0.9901, 0.4928], ["O", 0.6446, 0.3062, 0.2056], ["O", 0.3559, 0.321, 0.6779], ["B", 0.9396, 0.1892, 0.4184], ["O", 0.0118, 0.5189, 0.6932], ["O", 0.7605, 0.5161, 0.6657], ["B", 0.457, 0.8344, 0.8114], ["Zn", 0.8181, 0.0152, 0.3349], ["O", 0.2602, 0.3257, 0.8475], ["B", 0.9255, 0.8221, 0.4164], ["B", 0.7609, 0.8707, 0.8498], ["B", 0.9473, 0.266, 0.861], ["B", 0.3758, 0.113, 0.8884], ["B", 0.9922, 0.3956, 0.7057], ["O", 0.0182, 0.1935, 0.1493], ["O", 0.2183, 0.3709, 0.3887], ["Zn", 0.7536, 0.2078, 0.5679], ["O", 0.5084, 0.0125, 0.0944], ["B", 0.1653, 0.4151, 0.1671], ["B", 0.4463, 0.0678, 0.1672], ["B", 0.6043, 0.623, 0.5689], ["B", 0.3038, 0.5761, 0.711], ["O", 0.3319, 0.0537, 0.1642], ["O", 0.1732, 0.0263, 0.0569], ["B", 0.7729, 0.6965, 0.3569], ["O", 0.604, 0.0318, 0.7569], ["O", 0.4782, 0.0, 0.5175], ["O", 0.7546, 0.589, 0.3757], ["B", 0.0636, 0.2646, 0.5566], ["O", 0.2227, 0.7193, 0.2722], ["O", 0.6989, 0.7694, 0.312], ["O", 0.3232, 0.0821, 0.7924], ["O", 0.1355, 0.4347, 0.0662], ["O", 0.7122, 0.3477, 0.5882], ["O", 0.3347, 0.2251, 0.3284], ["O", 0.5232, 0.6148, 0.6449], ["B", 0.7616, 0.3395, 0.9438], ["B", 0.9809, 0.1688, 0.0455], ["B", 0.6603, 0.5302, 0.3977], ["Zn", 0.7264, 0.8011, 0.0545], ["O", 0.9721, 0.2684, 0.4898], ["O", 0.249, 0.4769, 0.7208], ["O", 0.9246, 0.0703, 0.0289], ["B", 0.9117, 0.719, 0.8956], ["B", 0.4826, 0.6528, 0.7411], ["O", 0.2085, 0.8229, 0.501], ["O", 0.7391, 0.6492, 0.0696], ["O", 0.3979, 0.8722, 0.7207], ["O", 0.0179, 0.0475, 0.6568], ["O", 0.2184, 0.0307, 0.6471], ["O", 0.3885, 0.603, 0.7788], ["O", 0.5975, 0.8221, 0.1562], ["B", 0.7834, 0.6212, 0.6358], ["B", 0.276, 0.0679, 0.0693], ["O", 0.4926, 0.1811, 0.6886], ["O", 0.5218, 0.741, 0.7978], ["O", 0.968, 0.7451, 0.9888], ["O", 0.5203, 0.3573, 0.7713], ["Zn", 0.1361, 0.3588, 0.9346], ["O", 0.6574, 0.4772, 0.1152], ["Zn", 0.145, 0.5043, 0.5939], ["O", 0.8135, 0.043, 0.1893], ["B", 0.444, 0.2167, 0.3066], ["B", 0.2184, 0.075, 0.75], ["Zn", 0.4664, 0.8542, 0.0712], ["O", 0.8406, 0.3042, 0.879], ["B", 0.2625, 0.3075, 0.3052], ["Zn", 0.3253, 0.7837, 0.605], ["O", 0.1332, 0.4852, 0.2542], ["O", 0.323, 0.1234, 0.9838], ["B", 0.9485, 0.6049, 0.7295], ["O", 0.2343, 0.3272, 0.1989], ["O", 0.4579, 0.8874, 0.9097], ["O", 0.8234, 0.7777, 0.8604], ["O", 0.1309, 0.1764, 0.5566], ["O", 0.6005, 0.6335, 0.2093], ["O", 0.1281, 0.1108, 0.8031], ["O", 0.8683, 0.9147, 0.446], ["O", 0.8747, 0.8898, 0.0821], ["Zn", 0.1617, 0.6929, 0.4123], ["O", 0.4452, 0.7986, 0.4854], ["B", 0.0286, 0.1223, 0.2337], ["B", 0.1188, 0.8832, 0.4781], ["B", 0.1629, 0.4655, 0.3594], ["B", 0.669, 0.5874, 0.1276], ["O", 0.5866, 0.5675, 0.4739], ["O", 0.0383, 0.8156, 0.427], ["O", 0.4879, 0.1267, 0.8804], ["O", 0.3353, 0.7845, 0.114], ["O", 0.5113, 0.2974, 0.3477], ["B", 0.9711, 0.8348, 0.0537], ["B", 0.562, 0.1422, 0.7786], ["O", 0.7495, 0.0628, 0.6243], ["B", 0.2794, 0.7518, 0.1935], ["O", 0.07, 0.8694, 0.0906], ["O", 0.0162, 0.3543, 0.8137], ["B", 0.6141, 0.3216, 0.8234], ["O", 0.007, 0.1555, 0.3371], ["O", 0.0074, 0.2382, 0.9641], ["O", 0.8399, 0.1392, 0.438], ["B", 0.7887, 0.4083, 0.6403], ["B", 0.1029, 0.9713, 0.1235], ["O", 0.8846, 0.666, 0.657], ["O", 0.762, 0.3243, 0.055], ["B", 0.4567, 0.2885, 0.7093], ["O", 0.9412, 0.1693, 0.7875], ["O", 0.4897, 0.1323, 0.248], ["B", 0.6266, 0.7417, 0.2275], ["O", 0.0615, 0.0147, 0.2191], ["O", 0.6991, 0.9056, 0.9359], ["O", 0.8874, 0.365, 0.667], ["Zn", 0.4131, 0.0284, 0.6605], ["O", 0.9534, 0.633, 0.8373], ["B", 0.8694, 0.0058, 0.1042], ["Zn", 0.5722, 0.0019, 0.9469], ["O", 0.6513, 0.4314, 0.3506], ["Zn", 0.8898, 0.005, 0.575], ["O", 0.7665, 0.9233, 0.7503], ["B", 0.0255, 0.1109, 0.7535], ["O", 0.669, 0.3866, 0.8938], ["O", 0.0803, 0.3526, 0.6254], ["B", 0.465, 0.899, 0.4967], ["B", 0.1217, 0.0626, 0.5815], ["O", 0.701, 0.6817, 0.5887], ["O", 0.8786, 0.7311, 0.3758], ["O", 0.2605, 0.6428, 0.6339], ["B", 0.6892, 0.3719, 0.1256], ["O", 0.6463, 0.2142, 0.8085], ["B", 0.2882, 0.3718, 0.755]]}, "structure_after_r2scan": {"lattice_angstrom": [[12.257, -0.018, 0.068], [-0.018, 12.485, -0.178], [0.068, -0.178, 12.161]], "sites_fractional": [["B", 0.7056, 0.9949, 0.7188], ["O", 0.1512, 0.5444, 0.4438], ["B", 0.5935, 0.368, 0.2844], ["O", 0.1151, 0.9869, 0.4999], ["O", 0.63, 0.3425, 0.1805], ["O", 0.327, 0.272, 0.6908], ["B", 0.956, 0.1902, 0.4178], ["O", 0.0333, 0.5211, 0.6995], ["O", 0.748, 0.5088, 0.6285], ["B", 0.4479, 0.8288, 0.8212], ["Zn", 0.8368, 0.0053, 0.3262], ["O", 0.2382, 0.3332, 0.8547], ["B", 0.9287, 0.8203, 0.4236], ["B", 0.7567, 0.8565, 0.8487], ["B", 0.9358, 0.2776, 0.8507], ["B", 0.3743, 0.1052, 0.9086], ["B", 0.9984, 0.4042, 0.7008], ["O", 0.0042, 0.2071, 0.1344], ["O", 0.2276, 0.384, 0.3671], ["Zn", 0.7774, 0.2103, 0.7003], ["O", 0.5237, 0.0006, 0.1037], ["B", 0.1461, 0.4375, 0.1589], ["B", 0.4587, 0.0629, 0.1688], ["B", 0.6111, 0.6313, 0.5643], ["B", 0.3216, 0.5555, 0.7126], ["O", 0.3468, 0.034, 0.1761], ["O", 0.1806, 0.0463, 0.0787], ["B", 0.784, 0.6906, 0.3601], ["O", 0.6026, 0.016, 0.7625], ["O", 0.4414, 0.9822, 0.5176], ["O", 0.7649, 0.5854, 0.3761], ["B", 0.0715, 0.2605, 0.5648], ["O", 0.214, 0.7439, 0.285], ["O", 0.7107, 0.759, 0.3134], ["O", 0.3056, 0.0726, 0.8254], ["O", 0.1017, 0.4585, 0.0644], ["O", 0.718, 0.3243, 0.6279], ["O", 0.3302, 0.2424, 0.2761], ["O", 0.5296, 0.6268, 0.6408], ["B", 0.7416, 0.3324, 0.9216], ["B", 0.9596, 0.1808, 0.0348], ["B", 0.6665, 0.5352, 0.3947], ["Zn", 0.7346, 0.8095, 0.0613], ["O", 0.9812, 0.2606, 0.5012], ["O", 0.2754, 0.4546, 0.7079], ["O", 0.9055, 0.0839, 0.019], ["B", 0.9201, 0.7275, 0.8894], ["B", 0.4877, 0.6505, 0.7419], ["O", 0.2022, 0.813, 0.5277], ["O", 0.7776, 0.6678, 0.0765], ["O", 0.3864, 0.863, 0.7327], ["O", 0.0171, 0.0489, 0.6561], ["O", 0.2154, 0.0337, 0.6667], ["O", 0.4061, 0.5839, 0.7789], ["O", 0.6042, 0.809, 0.1628], ["B", 0.7863, 0.6107, 0.6251], ["B", 0.2876, 0.069, 0.0911], ["O", 0.4733, 0.147, 0.6931], ["O", 0.5139, 0.7392, 0.8042], ["O", 0.9835, 0.7718, 0.9712], ["O", 0.4936, 0.328, 0.7644], ["Zn", 0.1151, 0.3798, 0.9349], ["O", 0.7277, 0.4881, 0.0938], ["Zn", 0.1609, 0.5003, 0.5943], ["O", 0.8074, 0.045, 0.1867], ["B", 0.4412, 0.2366, 0.2747], ["B", 0.208, 0.0768, 0.7719], ["Zn", 0.4723, 0.8474, 0.083], ["O", 0.821, 0.3034, 0.8494], ["B", 0.2583, 0.3259, 0.2729], ["Zn", 0.3232, 0.7651, 0.6183], ["O", 0.1292, 0.5036, 0.2539], ["O", 0.3416, 0.1271, 0.0126], ["B", 0.9601, 0.6013, 0.7299], ["O", 0.2157, 0.3496, 0.1738], ["O", 0.4503, 0.8805, 0.9215], ["O", 0.8229, 0.769, 0.8595], ["O", 0.1375, 0.1728, 0.5661], ["O", 0.6304, 0.6228, 0.1975], ["O", 0.1122, 0.1156, 0.8135], ["O", 0.8697, 0.9107, 0.4444], ["O", 0.879, 0.9042, 0.0716], ["Zn", 0.1546, 0.6935, 0.4191], ["O", 0.4325, 0.7821, 0.4901], ["B", 0.0203, 0.1484, 0.2241], ["B", 0.1228, 0.8792, 0.4953], ["B", 0.1678, 0.4764, 0.3535], ["B", 0.7128, 0.5938, 0.1212], ["O", 0.5909, 0.5816, 0.4652], ["O", 0.0406, 0.8163, 0.441], ["O", 0.4849, 0.1104, 0.8852], ["O", 0.3495, 0.7704, 0.1327], ["O", 0.4996, 0.3206, 0.3199], ["B", 0.978, 0.8556, 0.0429], ["B", 0.5504, 0.1193, 0.7789], ["O", 0.7589, 0.0609, 0.6499], ["B", 0.2824, 0.7566, 0.2095], ["O", 0.0726, 0.8932, 0.0872], ["O", 0.0034, 0.3648, 0.8124], ["B", 0.592, 0.3056, 0.8097], ["O", 0.0146, 0.1996, 0.3228], ["O", 0.9796, 0.2517, 0.9556], ["O", 0.8755, 0.1173, 0.4319], ["B", 0.7885, 0.4054, 0.6371], ["B", 0.0996, 0.992, 0.1294], ["O", 0.888, 0.643, 0.657], ["O", 0.7472, 0.314, 0.0304], ["B", 0.4316, 0.2507, 0.7114], ["O", 0.9359, 0.1821, 0.7701], ["O", 0.4953, 0.1491, 0.23], ["B", 0.6422, 0.7301, 0.2266], ["O", 0.0425, 0.039, 0.2159], ["O", 0.6965, 0.8939, 0.9367], ["O", 0.8965, 0.3884, 0.654], ["Zn", 0.3829, 0.0098, 0.6656], ["O", 0.9669, 0.6418, 0.8346], ["B", 0.8629, 0.0159, 0.097], ["Zn", 0.5698, 0.9879, 0.9478], ["O", 0.6508, 0.4365, 0.3501], ["Zn", 0.8864, 0.0247, 0.5611], ["O", 0.758, 0.9033, 0.7486], ["B", 0.0198, 0.1155, 0.7493], ["O", 0.6467, 0.3743, 0.8769], ["O", 0.0895, 0.3516, 0.6305], ["B", 0.4408, 0.8824, 0.4974], ["B", 0.1256, 0.0622, 0.5893], ["O", 0.7105, 0.682, 0.5882], ["O", 0.8871, 0.7263, 0.3853], ["O", 0.2713, 0.6238, 0.6443], ["B", 0.6998, 0.3849, 0.1063], ["O", 0.6308, 0.2008, 0.7985], ["B", 0.2779, 0.3534, 0.7579]]}, "run_times": ["r²SCAN and HSE06 on the channel's crystal in our DFT code (4 atoms): 11 s on 16 vCPUs (Intel Xeon).", "melt, quench and vibrations of the glass with PET-MAD, 6 runs (132 atoms): 1,327 to 2,971 s each on 4 vCPUs (AMD EPYC, Intel Xeon).", "r²SCAN relaxation of the glass in our DFT code, 6 runs (132 atoms): 280 to 885 s each on 16 vCPUs (Intel Xeon).", "levels of the glass in our DFT code, once with HSE06 and twice with dielectric-dependent PBE0, 6 runs (132 atoms): 388 to 626 s each on 16 vCPUs (Intel Xeon).", "melt and quench of the insulator on the channel with PET-MAD, 10 runs (321 atoms): 849 to 1,729 s each on 16 vCPUs (AMD EPYC, Intel Xeon).", "r²SCAN relaxation of the stack in our DFT code, 10 runs (411 atoms): 554 to 1,565 s each on 16 vCPUs (Intel Xeon)."]}